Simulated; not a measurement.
{"formula": "CdInAsS", "space_group": "R3m", "property": "point defect", "of": {"defect": "Cd on In's site"}, "method": {"name": "r²SCAN+rVV10 supercell at one k-point, searched from several starting structures in PBEsol, corrected for its size, and set against HSE06's band edges", "program": "VASP 6.6.1, with our DFT code for the band edges and the permittivity, and pydefect 0.10.1 for the correction"}, "notes": ["Charges from +1 to −1 were calculated, in a supercell of 48 atoms whose images lie 11.2 Å apart. There, at one mean-value k-point, away from Γ, VASP relaxed ten defect structures with PBEsol, and then, with r²SCAN+rVV10, the best at each charge that the defect held. A relaxation stops, often at its first step in the second functional, once it is predicted to gain under 4 meV more in the first or 8 meV in the second, and that gain is counted. One that runs out of steps may have up to 50 meV left. The size correction (after Kumagai and Oba) uses a static permittivity of 11.4 to 12.4 by axis."], "caution": "Some of these results are doubtful; see the notes after them.", "values": {"host_band_gap_eV": 0.91, "stable_charges": [0, -1], "transition_levels": [{"charges": "0/-1", "above_valence_band_eV": 0.05, "below_conduction_band_eV": 0.87, "kind": "probably a shallow acceptor"}], "formation_energy_with_fermi_level_at_valence_band_top_eV": {"0": 1.0, "-1": 1.04}, "formation_energy_with_fermi_level_in_mid_gap_eV": 0.59, "growth_for_these_energies": {"favours_the_defect": "most", "chemical_potentials_from_elements_at_0_K_eV": {"Cd": -0.17, "In": -0.6}, "in_equilibrium_with": ["the phases into which the crystal would decompose, in its place", "solid InAs from the Materials Project", "solid CdAs from the Materials Project"]}, "opposite_growth": {"chemical_potentials_from_elements_at_0_K_eV": {"Cd": -0.16, "In": 0.0}, "in_equilibrium_with": ["the phases into which the crystal would decompose, in its place", "solid CdS from the Materials Project", "solid InS from the Materials Project"], "adds_to_formation_energy_eV": 0.59}, "unpaired_electrons": {"0": 1, "-1": 0}}, "structure": {"cell": {"a": 4.232, "c": 20.628}, "sites": [["Cd", "3a", 0, 0, 0], ["In", "3a", 0, 0, 0.4981], ["As", "3a", 0, 0, 0.8733], ["S", "3a", 0, 0, 0.3753]], "relaxed_in": "r²SCAN+rVV10", "starting_structure": "a calculated one, made by putting other elements into a structure from the Materials Project or the Crystallography Open Database and relaxing it with the learned potential PET-OMat"}, "ground_state": {"method": "r²SCAN+rVV10", "program": "our DFT code", "energy_above_hull_meV_per_atom": 20, "magnetic_order": "none"}, "notes_on_the_results": {"notes": ["Aligned by the mean electrostatic potential, HSE06's valence-band top lies 0.19 eV below r²SCAN+rVV10's, and its conduction-band bottom 0.21 eV above r²SCAN+rVV10's, whose gap is 0.52 eV with the supercell's settings. Unless it is said below, a deep level stays put while those edges move, so its depth changes by that edge's shift.", "At a charge of 0 the hole has a wide orbital made of the band's own states, so that hole's energy is counted from the valence-band top, and moves with it from r²SCAN to HSE06.", "At a charge of −1, it has 1 S at 2.54 Å and 3 As at 2.60 Å, where In had 1 S at 2.53 Å and 3 As at 2.59 Å. At a charge of 0, with one unpaired electron, it has 1 S at 2.52 Å and 3 As at 2.59 to 2.66 Å, where In had 1 S at 2.53 Å and 3 As at 2.59 Å.", "These energies put the crystal 20 meV per atom above its competing phases of other formulas, which is within the functional's error, so it is taken as level with them, which narrows the chemical potentials' range or fixes them.", "With the Fermi level at the valence-band top, the formation energy is 2.85 eV at a charge of +1. By these runs that charge is never stable, and in a larger cell the defect may not keep it.", "The level (0/−1) is probably shallow, since nearly all of its depth is the correction for the cell's size. Only the nearest neighbours are listed, so longer bonds may be left out.", "The remaining notes are on the crystal's structure and ground state.", "At its size, the gap in r²SCAN+rVV10 is typically 20 to 40% too narrow, by our tests, and can be under half the real one."], "on_the_method": {"known_error": "This sort of defect wasn't checked systematically, but donors' levels deeper than 0.1 eV were 0.4 eV from measured ones on average, and anion vacancies' 0.6 eV; formation energies were 0.5 eV off for Schottky and Frenkel pairs, nearly all in halides, and a like calculation of neutral oxygen vacancies was 0.8 eV off."}}, "run_times": {"this_property": ["Our DFT code, r²SCAN single point, 2 runs (4 atoms): 3 s (108 k-points) and 4 s (392 k-points) on 4 vCPUs.", "Our DFT code, r²SCAN single point with band energies, 4 runs (4 atoms, 242 k-points): from 5 s (bands at 19 k-points) to 9 s (bands at 150 k-points) on 4 vCPUs (Intel Xeon), summing to 28 s.", "Our DFT code, HSE06 single point with band energies (4 atoms, 196 k-points, bands at 1 k-point): 35 s on 16 vCPUs (AMD EPYC).", "Our DFT code, r²SCAN single point with band energies (4 atoms, 196 k-points, bands at 4 k-points): 7 s on 4 vCPUs (AMD EPYC).", "Our DFT code, r²SCAN DFPT Γ-point phonons, permittivity and Born charges with their ground state (4 atoms, 392 k-points, further k-points of its own for the field's response): 40 s on 16 vCPUs (AMD EPYC).", "pydefect, finite-size charge corrections, 9 runs: 2 to 3 s each on 4 vCPUs (AMD EPYC), summing to 19 s.", "Its runs, timed or not, include those on the perfect crystal, and any on an element, but not those behind its hull of competing phases."]}}